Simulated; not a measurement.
{"formula": "Ni5(PO4)2(P2O7)2", "space_group": "P2_1/c", "property": "relaxed structure and formation energy", "method": {"name": "r²SCAN+U (U = 2.4 eV on Ni)", "program": "dft", "known_error": "On oxides and halides with a U in our tests, it missed measured formation enthalpies by 0.03 eV per atom and volumes by 1% on average. Its competing phases and elements may have used any of our builds. Put on one zero, their energies agreed within 0.13 meV per atom in nine of ten, but about one magnetic run in fifty ended in another state."}, "notes": ["A learned potential took the relaxation's first steps, and DFT finished it. No distortion of lower symmetry was looked for, except any that an order of spins or orbitals brings, so the crystal may be unstable against one.", "The hull is built from a list of measured and predicted phases of these elements, in the same method. Most of those were relaxed by a learned potential and then loosely by DFT, which in a few left the potential's cell as it was.", "The energies of the metals with a U, and of O₂, F₂ and Cl₂, each have a shift that is fitted to measured formation enthalpies.", "A label such as Ni1 counts that element's sites, in the structure's order.", "The formation energy is relative to Ni's fitted energy, black P (measured enthalpies usually start from red P or else from white P, which lies higher) and O₂'s fitted energy.", "r²SCAN+U can choose the wrong magnetic order, or give one to a crystal that really has none."], "caution": "Some of these results are doubtful; see the notes after them.", "structure": {"cell": {"a": 12.476, "b": 6.579, "c": 10.266, "beta": 105.57}, "sites": [["Ni", "2a", 0, 0, 0], ["Ni", "4e", 0.1339, 0.2499, 0.2897], ["Ni", "4e", 0.3235, 0.009, 0.805], ["P", "4e", 0.085, 0.7381, 0.7753], ["P", "4e", 0.251, 0.1049, 0.0768], ["P", "4e", 0.4165, 0.7034, 0.5943], ["O", "4e", 0.0047, 0.2139, 0.1437], ["O", "4e", 0.0093, 0.2101, 0.8636], ["O", "4e", 0.1498, 0.5503, 0.8264], ["O", "4e", 0.1563, 0.578, 0.2671], ["O", "4e", 0.1608, 0.5527, 0.5547], ["O", "4e", 0.2394, 0.2336, 0.679], ["O", "4e", 0.2621, 0.1969, 0.9432], ["O", "4e", 0.3679, 0.4993, 0.6428], ["O", "4e", 0.3762, 0.6177, 0.1577], ["O", "4e", 0.3812, 0.7072, 0.4402], ["O", "4e", 0.4581, 0.1827, 0.8617]], "relaxed_in": "r²SCAN+U (U = 2.4 eV on Ni)", "before_relaxation": {"source": "a calculated one from the Alexandria database", "space_group": "P2_1/c", "cell": {"a": 12.697, "b": 6.634, "c": 10.416, "beta": 105.07}, "sites": [["Ni", "2a", 0, 0, 0], ["Ni", "4e", 0.1354, 0.2496, 0.2892], ["Ni", "4e", 0.3246, 0.0089, 0.8017], ["P", "4e", 0.0846, 0.7401, 0.774], ["P", "4e", 0.2518, 0.1062, 0.0754], ["P", "4e", 0.4166, 0.704, 0.591], ["O", "4e", 0.0025, 0.2137, 0.1432], ["O", "4e", 0.0072, 0.2114, 0.8629], ["O", "4e", 0.1494, 0.552, 0.8246], ["O", "4e", 0.1568, 0.578, 0.2664], ["O", "4e", 0.1601, 0.5473, 0.5544], ["O", "4e", 0.2412, 0.2318, 0.6766], ["O", "4e", 0.2635, 0.1958, 0.9425], ["O", "4e", 0.3651, 0.5032, 0.6408], ["O", "4e", 0.377, 0.6148, 0.1533], ["O", "4e", 0.3821, 0.7075, 0.4388], ["O", "4e", 0.4603, 0.181, 0.8612]]}}, "values": {"formation_energy_eV_per_atom": -1.901, "energy_above_hull_meV_per_atom": 103, "band_gap_eV": 0.0, "states_at_fermi_level_per_eV_per_atom": 0.25, "unenhanced_sommerfeld_coefficient_mJ_per_K2_per_mol_of_atoms": 0.58, "density_g_per_cm3": 3.4, "volume_Å3_per_atom": 12.3, "magnetic_order": "ferromagnetic", "kind_of_order_is_decided_in_this_method": false, "net_moment_μB_per_formula_unit": 9.76, "dimensions_of_bonding": 3, "is_polar": false, "nearest_neighbours_Å": {"P–O": 1.49, "Ni–O": 1.9}, "neighbours": {"Ni1 and Ni2": "6 O at 1.90 to 2.20 Å [NiO₆ octahedron, uneven bonds, angles 74 to 103°]", "Ni3": "6 O at 1.98 to 2.17 Å [NiO₆ octahedron, angles 76 to 105°]", "P1, P2 and P3": "4 O at 1.49 to 1.61 Å", "O1, O2, O4, O6 and O7": "1 P at 1.52 to 1.60 Å and 2 Ni at 1.90 to 2.20 Å", "O3, O5, O9, O10 and O11": "1 P at 1.49 to 1.52 Å and 1 Ni at 1.96 to 2.01 Å (P–O–Ni 126 to 152°)", "O8": "2 P at 1.59 and 1.61 Å (127° apart)"}, "shortest_distances_of_other_pairs_Å": {"Ni–Ni": 2.82}, "lowest_mixture_of_other_formulas": [{"formula": "Ni2P2O7", "space_group": "P2_1/c", "share_of_atoms": 0.667, "formation_energy_eV_per_atom": -2.1, "structure_is_from": "the Materials Project"}, {"formula": "NiP2O6", "space_group": "C2/c", "share_of_atoms": 0.273, "formation_energy_eV_per_atom": -2.215, "structure_is_from": "the Materials Project"}, {"formula": "O2", "share_of_atoms": 0.061}], "energy_above_that_mixture_meV_per_atom": 103}, "notes_on_the_results": {"notes": ["The states at the Fermi level are averaged over about 0.1 eV. Its bands overlap so little that this average may be what gives it most of them, so they and the Sommerfeld coefficient are only rough.", "Through its 6 O, Ni1 shares corners with 4 Ni (Ni–O–Ni 121 to 125°) and 6 P. Through its 6 O, Ni2 shares a face with 1 Ni, an edge with 1 P, and corners with 2 Ni (Ni–O–Ni 121 to 125°) and 4 P. Through its 6 O, Ni3 shares a face with 1 Ni, and corners with 6 P. Through its 4 O, P1 shares an edge with 1 Ni, and corners with 5 Ni. Through its 4 O, P2 shares corners with 5 Ni and 1 P (P–O–P 127°). Through its 4 O, P3 shares corners with 3 Ni and 1 P (P–O–P 127°).", "No other structure of this formula was found to lie lower.", "The magnetic order is undecided, since the lowest states are too close to rank with confidence.", "Occupations of the d shells' natural orbitals, out of 1 for each spin, with U = 2.4 eV on Ni: Ni1, majority 1.00 × 3, 0.95, 0.92 and minority 1.00 × 3, 0.17, 0.15; Ni2, majority 1.00 × 3, 0.99, 0.75 and minority 1.00 × 3, 0.25, 0.16; Ni3, majority 1.00 × 3, 0.99 × 2 and minority 1.00, 0.97, 0.91, 0.14, 0.13.", "The electrons with a U may settle in several states, and this is the lowest that a search found in this cell.", "Any gap is under 0.05 eV, as the valence and conduction bands touch or nearly do. They are at most 0.02 eV apart.", "The crystal comes out as a metal with its U, which suits insulators: a U favours moments, and an order of charges or orbitals that would open a gap can be missed."]}, "run_times": {"relaxation_and_ground_state": ["The learned potential PET-OMat, first guess at the structure, which DFT may not use (66 atoms): 21 s on 4 vCPUs (AMD EPYC).", "r²SCAN+U single point, 84 runs: from 16 s (66 atoms, 9 k-points, spin-polarised, light settings) to 7.6 min (66 atoms, 120 k-points, spin-polarised) on 16 vCPUs, summing to 2.9 h.", "r²SCAN+U search for the lowest filling of the orbitals, 2 runs (66 atoms, spin-polarised, light settings): 64 s (9 k-points) and 8.4 min (4 k-points) on 16 vCPUs (Intel Xeon).", "r²SCAN+U relaxation, 4 runs (66 atoms, 50 k-points): from 2.4 min to 7.2 min (both of those: spin-polarised, 7 steps) on 16 vCPUs (Intel Xeon), summing to 15 min.", "r²SCAN+U single point with band energies, 3 runs (66 atoms, 120 k-points, spin-polarised): from 2.6 min (bands at 46 k-points) to 5.3 min (bands at 123 k-points) on 16 vCPUs (Intel Xeon), summing to 11 min.", "Together these used 57 vCPU-hours."]}}